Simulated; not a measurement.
{"formula": "C3H9F6N3O2V2", "space_group": "P222_1", "property": "magnetic ground state among collinear orders", "method": {"name": "r²SCAN+U+rVV10 (U = 1 eV on V)", "program": "dft", "known_error": "On oxides and halides with a U in our tests, it told rightly whether a magnet has a net moment or is an antiferromagnet in 158 of 184, missed measured ordered moments by 0.3 μB on average, and gave an order to 10 of 11 that really have none. Its competing phases and elements may have used one too. Put on one zero, their energies agreed within 0.13 meV per atom in nine of ten, but about one magnetic run in fifty ended in another state."}, "notes": ["The moments are spins alone, and a site's is that within a sphere whose radius is about 0.4 of its atom's shortest bond.", "A U can give moments to a compound with one d electron that really has none, as it does the metal SrVO₃, and VO₂, whose ions really pair."], "caution": "Some of these results are doubtful; see the notes after them.", "values": {"magnetic_order": "antiferromagnetic", "kind_of_order_is_decided_in_this_method": true, "net_moment_μB_per_formula_unit": 0.0, "site_moments_μB": {"V": [0.73, -0.73], "O": [0.12, -0.12]}, "list_of_orders": [{"order": "the ground state's order (spins opposed in none of the V–V pairs at 3.34 Å, all at 3.84 Å, all at 6.51 Å and all at 6.61 Å)", "energy_meV_per_magnetic_atom": -8.8}, {"order": "spins opposed in none of the V–V pairs at 3.34 Å, all at 3.84 Å, none at 6.51 Å and all at 6.61 Å", "energy_meV_per_magnetic_atom": -8.8}, {"order": "spins opposed in none of the V–V pairs at 3.34 Å, all at 3.84 Å, all at 6.51 Å and none at 6.61 Å", "energy_meV_per_magnetic_atom": -8.8}, {"order": "spins opposed in none of the V–V pairs at 3.34 Å, all at 3.84 Å, none at 6.51 Å and none at 6.61 Å", "energy_meV_per_magnetic_atom": -8.8}, {"order": "parallel spins", "energy_meV_per_magnetic_atom": 0}]}, "structure": {"cell": {"a": 3.84, "b": 6.513, "c": 19.643}, "sites": [["V", "4e", 0.4289, 0.4347, 0.0821], ["C", "2c", 0, 0.1993, 0.25], ["C", "4e", 0.1011, 0.1239, 0.7216], ["O", "4e", 0.4337, 0.4825, 0.8417], ["N", "2a", 0.939, 0, 0], ["N", "4e", 0.1598, 0.0782, 0.2948], ["H", "2c", 0, 0.3645, 0.25], ["H", "4e", 0.096, 0.0424, 0.04], ["H", "4e", 0.2133, 0.2481, 0.6927], ["H", "4e", 0.2162, 0.1218, 0.5132], ["H", "4e", 0.3097, 0.1242, 0.3353], ["F", "4e", 0.0701, 0.4121, 0.4331], ["F", "4e", 0.4286, 0.144, 0.096], ["F", "4e", 0.435, 0.3219, 0.9744]], "relaxed_in": "r²SCAN+U+rVV10 (U = 1 eV on V)", "starting_structure": "a measured one from the Crystallography Open Database"}, "ground_state": {"method": "r²SCAN+U+rVV10", "program": "dft", "energy_above_hull_meV_per_atom": 105}, "notes_on_the_results": {"notes": ["By their coarse meshes of k-points, the list's energies can be several meV off.", "Spins are parallel out to 3.34 Å, and opposed in all of the V–V pairs at 3.84 Å and in all at 5.09 Å. The pairs that F bridges at over 140° are V–F–V at 3.84 Å (160°), all opposed.", "This is the lowest state found from 18 collinear starts. The list's distances and energies, per V, are from rougher runs with fewer k-points, on the structure relaxed from parallel spins. With the two compared states relaxed and with the full k-points, this state lies 9.0 meV per V below parallel spins. The list leaves out further states, from −8.6 up.", "The electrons with a U may settle in several states, and this is the lowest that a search found in this cell."]}}